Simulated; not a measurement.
{"formula": "CeCuSb2", "space_group": "P4/nmm", "property": "magnetic ground state among collinear orders", "method": {"name": "r²SCAN", "program": "dft", "known_error": "On compounds of Ce, Yb and the actinides in our tests, it told rightly whether a magnet has a net moment or is an antiferromagnet in 29 of 41, and gave moments to 30 of 43 that have no magnetic order."}, "notes": ["The moments are spins alone, and a site's is that within a sphere whose radius is about 0.4 of its atom's shortest bond.", "The values with spin–orbit coupling rest on a further run, with no atom moved and the spins started along c. All the others leave it out. A small change in Ce's spin doesn't show that the coupling matters little.", "r²SCAN leaves the 4f electron of trivalent Ce at the Fermi level, which can make an insulator a metal. A partly filled 4f shell has several states in r²SCAN, and a calculation can end in one that is up to 0.1 eV per atom above the lowest.", "r²SCAN can give a metal moments that are too large, or that the real one lacks, and can choose the wrong order.", "The moment on Ce is the spin alone, without the orbital moment, which opposes the spin and is usually larger."], "caution": "Some of these results are doubtful; see the notes after them.", "values": {"magnetic_order": "antiferromagnetic", "kind_of_order_is_decided_in_this_method": false, "net_moment_μB_per_formula_unit": 0.0, "site_moments_μB": {"Ce": [0.95, -0.95]}, "with_spin_orbit": {"sizes_of_spin_moments_μB": {"Ce": 0.92}}, "without_it_on_the_same_k_points": {"sizes_of_spin_moments_μB": {"Ce": 0.94}}, "list_of_orders": null}, "structure": {"origin_choice": 2, "cell": {"a": 4.358, "c": 10.228}, "sites": [["Ce", "2c", 0.25, 0.25, 0.2495], ["Cu", "2a", 0.75, 0.25, 0], ["Sb", "2b", 0.75, 0.25, 0.5], ["Sb", "2c", 0.25, 0.25, 0.8511]], "relaxed_in": "r²SCAN", "starting_structure": "a calculated one from the Materials Project"}, "ground_state": {"method": "r²SCAN", "program": "dft", "energy_above_hull_meV_per_atom": 0}, "notes_on_the_results": {"notes": ["The magnetic order is undecided, since the lowest states are too close to rank with confidence. One of them has a net moment of 0.9 μB per formula unit, and the values are for another. Spins are opposed in half of the Ce–Ce pairs at 4.36 Å and in half at 5.96 Å. The spins form (100) layers 2.2 Å apart, two up and two down.", "This is the lowest state found from seven collinear starts. With the two compared states relaxed and with the full k-points, this state lies 0.4 meV per Ce below parallel spins.", "Two rougher runs on one structure, from the same starting spins, ended 31 meV per atom apart, probably in different states of the electrons, so the differences between the crystal's magnetic orders are in doubt."]}}